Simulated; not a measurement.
{"formula": "InRh4S8", "space_group": "F-43m", "property": "relaxed structure and formation energy", "method": {"name": "r²SCAN", "program": "dft", "known_error": "On compounds other than oxides and halides in our tests, it missed measured formation enthalpies by 0.06 eV per atom and volumes by 1.6% on average. Its competing phases and elements may have used any of our builds. Put on one zero, their energies agreed within 0.13 meV per atom in nine of ten, but about one magnetic run in fifty ended in another state."}, "notes": ["A learned potential took the relaxation's first steps, and DFT finished it. No distortion of lower symmetry was looked for, except any that an order of spins or orbitals brings, so the crystal may be unstable against one.", "The hull is built from a list of measured and predicted phases of these elements, in the same method. Most of those were relaxed by a learned potential and then loosely by DFT, which in a few left the potential's cell as it was.", "In our tests the cohesive energies of 22 transition metals missed by 0.4 eV per atom on average, and a compound carries its elements' errors in proportion.", "The states at the Fermi level are averaged over about 0.1 eV.", "A label such as S1 counts that element's sites, in the structure's order.", "Our list of phases has no other structure of this formula, so none was compared."], "values": {"formation_energy_eV_per_atom": -0.593, "energy_above_hull_meV_per_atom": 46, "cohesive_energy_eV_per_atom": 4.27, "band_gap_eV": 0.0, "states_at_fermi_level_per_eV_per_atom": 0.7, "unenhanced_sommerfeld_coefficient_mJ_per_K2_per_mol_of_atoms": 1.65, "density_g_per_cm3": 5.05, "volume_Å3_per_atom": 19.82, "magnetic_order": "none", "dimensions_of_bonding": 3, "is_polar": false, "nearest_neighbours_Å": {"Rh–S": 2.34, "In–S": 2.47}, "neighbours": {"In": "4 S at 2.47 Å [InS₄ tetrahedron]", "Rh": "6 S (3 at 2.34 and 3 at 2.42 Å) [RhS₆ octahedron, angles 80 to 98°]", "S1": "3 Rh at 2.42 Å and 1 In at 2.47 Å", "S2": "3 Rh at 2.34 Å"}, "shortest_distances_of_other_pairs_Å": {"Rh–Rh": 3.45}, "lowest_mixture_of_other_formulas": [{"formula": "Rh2S3", "space_group": "Pbcn", "share_of_atoms": 0.577, "formation_energy_eV_per_atom": -0.626, "structure_is_from": "the Materials Project"}, {"formula": "RhS2", "space_group": "Pnma", "share_of_atoms": 0.231, "formation_energy_eV_per_atom": -0.568, "structure_is_by_analogy": true}, {"formula": "In2S3", "space_group": "I4_1/amd", "share_of_atoms": 0.192, "formation_energy_eV_per_atom": -0.767, "structure_is_from": "the Materials Project"}], "energy_above_that_mixture_meV_per_atom": 46}, "structure": {"cell": {"a": 10.101}, "sites": [["In", "4a", 0, 0, 0], ["Rh", "16e", 0.3792, 0.3792, 0.3792], ["S", "16e", 0.1411, 0.1411, 0.1411], ["S", "16e", 0.6104, 0.6104, 0.6104]], "relaxed_in": "r²SCAN", "before_relaxation": {"source": "a calculated one from the Alexandria database", "space_group": "F-43m", "cell": {"a": 10.186}, "sites": [["In", "4a", 0, 0, 0], ["Rh", "16e", 0.3791, 0.3791, 0.3791], ["S", "16e", 0.1419, 0.1419, 0.1419], ["S", "16e", 0.6095, 0.6095, 0.6095]]}}, "notes_on_the_results": {"notes": ["Through its 4 S, In shares corners with 12 Rh. Through its 6 S, Rh shares edges with 6 Rh, and corners with 3 In.", "The formation energy is relative to tetragonal In, fcc Rh and orthorhombic S₈.", "No lower state came from starting with parallel spins. The first, coarse run had moments, which died in the relaxation.", "Its Fermi level lies less than 0.1 eV below a gap of about 0.9 eV, with 1 hole between them for every 13 atoms."]}, "run_times": {"relaxation_and_ground_state": ["The learned potential PET-MAD, first guess at the structure, which DFT may not use (13 atoms): 10 s on 4 vCPUs (AMD EPYC).", "r²SCAN single point, 5 runs (13 atoms): from 8 s (5×5×5 k-mesh, light settings) to 16 s (7×7×7 k-mesh) on 4 vCPUs (AMD EPYC), summing to 69 s.", "r²SCAN relaxation, 2 runs (13 atoms, 6×6×6 k-mesh, spin-polarised, 6 steps): 16 to 18 s each on 16 vCPUs (AMD EPYC).", "r²SCAN single point with band energies (13 atoms, 6×6×6 k-mesh, bands at 47 k-points): 27 s on 4 vCPUs (AMD EPYC).", "Together these used 16 vCPU-minutes."]}}